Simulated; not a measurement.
{"formula": "HfZrMnCo", "space_group": "F-43m", "property": "altermagnetism and spin splitting", "method": {"name": "r²SCAN", "program": "dft", "known_error": "Its classing of a given order agreed with a second analysis for all 137 antiferromagnets in our tests, so it is as sure as the calculated order and structure."}, "notes": ["The values leave out spin–orbit coupling.", "The remaining notes are on the crystal's structure and ground state.", "r²SCAN puts the magnetic metals Cr, Fe and Co too low in energy beside many of their compounds, so one that has been made can seem unstable, most of all where that element is among its competing phases.", "r²SCAN can give a metal moments that are too large, or that the real one lacks, and can choose the wrong order."], "caution": "The crystal's structure or ground state is in some doubt; see the notes after the results.", "values": {"is_altermagnet": false, "largest_spin_moment_within_a_sphere_μB": 1.26}, "structure": {"cell": {"a": 6.33}, "sites": [["Hf", "4a", 0, 0, 0], ["Zr", "4b", 0.5, 0.5, 0.5], ["Mn", "4c", 0.25, 0.25, 0.25], ["Co", "4d", 0.75, 0.75, 0.75]], "relaxed_in": "r²SCAN", "starting_structure": "a calculated one from the Alexandria database"}, "ground_state": {"method": "r²SCAN", "program": "dft", "energy_above_hull_meV_per_atom": 129, "magnetic_order": "antiferromagnetic"}, "notes_on_the_results": {"notes": ["In the calculated order, spins are opposed in 1/3 of the Co–Mn pairs at 3.16 Å and in 2/3 of the Co–Co pairs at 4.48 Å. The real crystal's pattern can be another.", "It isn't an altermagnet, since a translation takes one spin's atoms to the other's, which makes the two spins' bands the same at every k-point. None of the orders that were searched is one.", "The remaining notes are on the crystal's structure and ground state.", "In its magnetic order, a distortion strains the crystal by up to 0.2%, which is averaged out in the structure that is given."]}}